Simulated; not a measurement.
{"formula": "BaHfBr6", "space_group": "C2/m", "property": "effective masses", "method": {"name": "r²SCAN+rVV10 without spin–orbit coupling or phonons, as the bare bands' conductivity masses, averaged over each edge's carriers at 300 K", "program": "The DFT code and BoltzTraP2 26.3.1", "known_error": "In our tests against HSE06 with spin–orbit coupling, r²SCAN's mean masses were 8% off for the electrons of 12 semiconductors and 13% off for the holes of nine, which were mostly too light."}, "notes": ["A carrier's mass is the harmonic mean over directions.", "The distance to the next band is the least at one k-point, among the states within 0.1 eV of the edge.", "Coordinates of k are in the reciprocal axes of the conventional cell.", "The remaining notes are on the crystal's structure and ground state.", "The gap of a halide in r²SCAN+rVV10 is typically 25 to 35% too narrow, by our tests."], "caution": "Some of these results are doubtful; see the notes after them.", "structure": {"cell": {"a": 7.797, "b": 10.873, "c": 6.593, "beta": 104.74}, "sites": [["Ba", "2a", 0, 0, 0], ["Hf", "2d", 0, 0.5, 0.5], ["Br", "4i", 0.225, 0, 0.6506], ["Br", "8j", 0.1506, 0.3309, 0.7672]], "relaxed_in": "r²SCAN+rVV10", "starting_structure": "a calculated one from the Alexandria database"}, "values": {"electron_mass_mₑ": 1.3, "electron_masses_by_direction_mₑ": {"at 6° from the normal to the bc plane": 0.98, "along b": 1.2, "at 6° from c": 2.1}, "electron_mass_within_layers_mₑ": 1.3, "electron_density_of_states_mass_mₑ": 1.3, "effective_density_of_conduction_states_at_300_K_per_cm3": 3.6e+19, "conduction_bottom_at": "zone-boundary point k = (0, 1, 0)", "distance_to_the_next_conduction_band_eV": 0.19, "hole_mass_mₑ": 2.1, "hole_masses_by_direction_mₑ": {"along b": 0.91, "at 8° from [101]": 4.9, "at 18° from [10−1]": 6.7}, "hole_mass_within_layers_mₑ": 5.6, "hole_density_of_states_mass_mₑ": 3.8, "effective_density_of_valence_states_at_300_K_per_cm3": 1.9e+20, "valence_top_at": "zone-boundary point k = (0, 0, 0.5)", "distance_to_the_next_valence_band_eV": 0.02}, "ground_state": {"method": "r²SCAN+rVV10", "program": "dft", "energy_above_hull_meV_per_atom": 47, "magnetic_order": "none"}, "notes_on_the_results": {"notes": ["With spin–orbit coupling the valence top is at Γ, so the holes' masses may differ from these.", "The remaining notes are on the crystal's structure and ground state.", "The crystal's relaxation moved far from the starting structure."]}, "run_times": {"this_property": ["r²SCAN+rVV10 single point with band energies, 5 runs (8 atoms, 36 k-points): from 10 s (bands at 299 k-points) to 14 s (bands at 320 k-points) on 16 vCPUs (Intel Xeon), summing to 55 s.", "r²SCAN+rVV10 single point with band energies (8 atoms, 36 k-points, bands at 1 k-point): 12 s on 4 vCPUs (Intel Xeon).", "BoltzTraP2, band interpolation and Boltzmann transport (8 atoms, 7 bands, 581 irreducible k-points): 7 s on 4 vCPUs (AMD EPYC).", "Together these used 16 vCPU-minutes."]}}